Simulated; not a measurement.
{"property": "migration barrier, by several methods", "host": "ZnTe", "host_structure": "zinc-blende", "defect": "interstitial C", "charge": 0, "unpaired_electrons": 0, "definition": "The highest point of the lowest path that was found on which the guest can travel without end in at least one direction, counted from the defect's lowest form (a form is a relaxed local minimum), at a fixed charge and spin. As for diffusion in equilibrium, the path needn't pass through that form, though a guest that starts there has to get out of it first. The guest may take a host atom's site while that atom stays beside it (within 3.3 Å for the lowest form, unless the path has a lower one, and about 4.7 Å on the way, or 0.3 Å more in the larger cell). It leaves out the energy to form the defect, and any trapping at others. That path is r²SCAN's, for travel in all three dimensions. A rough first look in r²SCAN tried the charges +4, +2, 0 and −2. This one was taken as the lowest of those over part of the gap. It needn't be the stable one at a given Fermi level.", "in_every_method": "The structures are r²SCAN's, in fixed supercells on the host's r²SCAN lattice, and the other methods' values are at those. A method shares the doubts of those that it builds on. There is no zero-point, thermal or spin–orbit term, and the two functionals have no added dispersion term. The values are for supercells with no spin polarisation, and a state with opposite moments on two parts of the defect can be lower.", "check_against_measurements": "Only the two functionals were set against measurements of anything like this defect. The search can miss a lower form or path, which no later method would mend, and a measured barrier can include trapping or be along a harder direction.", "methods": [{"method": "r²SCAN", "program": "dft", "how": "Plane-wave PAW DFT, on the host's r²SCAN lattice, with the supercell fixed and all atoms free. Forms were relaxed from many starts and joined by climbing-image elastic bands, in r²SCAN at 420 eV, in 64 sites with 2×2×2 k-points. The search then went on from its low forms and hops in 128 sites with one mean-value k-point. In all it took 194 relaxations and 130 bands in r²SCAN. r²SCAN's barrier is from single points on the deciding structures, at 520 eV with 2×2×2 k-points. Those runs were made earlier, and aren't among the times below.", "known_error": "It missed 10 loosely measured barriers of interstitials, most in nitrides, by 0.43 eV on average (at worst 1.15 too low).", "barrier_eV": 0.93}, {"method": "HSE06", "program": "dft", "how": "r²SCAN's value, plus the change from r²SCAN to HSE06 in self-consistent single points, in 64 sites at 520 eV with 2×2×2 k-points.", "known_error": "With its own structures it did about as well as r²SCAN on those.", "barrier_eV": 0.96}, {"method": "RPA+ on r²SCAN's orbitals", "program": "dft", "how": "r²SCAN's value, plus the change from r²SCAN to exact exchange with random-phase correlation and a local short-range correction, evaluated once on r²SCAN's orbitals. That is for the whole cell of 64 sites at 500 eV, without the cores' correlation, at the one k-point (½, ½, 0).", "known_error": "It wasn't checked on this sort of defect, and was no nearer than r²SCAN to other guests' measured barriers. Another k-point moved its change by up to 0.24 eV in a test with a small gap, and by 0.03 or less in four others.", "doubts": ["Some of these results are doubtful; see the notes after them."], "barrier_eV": 0.89, "each_run_with_its_scf": ["47.2 minutes on 32 vCPUs, with 30 GiB", "53.9 minutes on 32 vCPUs, with 30 GiB"], "notes_on_the_results": {"doubts": ["r²SCAN's gap at that k-point is only 0.39 eV in one structure, and the RPA is unsure at small gaps."]}}, {"method": "RPA+ on HSE06's orbitals", "program": "dft", "how": "HSE06's value, plus the change from HSE06 to exact exchange with random-phase correlation and a local short-range correction, evaluated once on HSE06's orbitals. That is for the whole cell of 64 sites at 500 eV, without the cores' correlation, at the one k-point (½, ½, 0).", "known_error": "It wasn't checked on this sort of defect, and was no nearer than r²SCAN to other guests' measured barriers. Other k-points moved its change by up to 0.05 eV in five hops in Si and Ge.", "barrier_eV": 0.9, "each_run_with_its_scf": ["56.1 minutes on 32 vCPUs, with 38 GiB", "57.1 minutes on 32 vCPUs, with 38 GiB"]}, {"method": "CCSD(T) embedded in RPA+", "program": "dft", "how": "The value in RPA+ on HSE06's orbitals, plus the change when coupled cluster with singles, doubles and perturbative triples replaces it for a region around the defect, in the same cell and at the same k-point. It keeps about 8 to 11 virtual natural orbitals for each occupied one, with an MP2 correction for more. The rest of the crystal stays in RPA+.", "known_error": "It wasn't checked on this sort of defect, and was no nearer than r²SCAN to other guests' measured barriers. A larger region or more virtual orbitals moved it by up to 0.03 eV in five simple closed-shell hops.", "why_null": "It wasn't run, since a region of whole shells, with all the nearest neighbours of the atoms that change, would have over about 48 occupied orbitals, the limit that was set for these machines' memory.", "barrier_eV": null}], "structures": {"about": "r²SCAN's places in the smaller cell, in Å, of the atoms near the change, at the minimum and then at the saddle, where like atoms are paired by nearness. The saddle needn't lie beside the minimum, so the arrows needn't show a single hop, and an atom's periodic image may be nearer to the guest than the place that is shown.", "unit_cell_ang": [[6.114, 0.0, 0.0], [0.0, 6.114, 0.0], [0.0, 0.0, 6.114]], "supercell_ang": [[0.0, 0.0, 12.228], [12.228, 0.0, 0.0], [0.0, 12.228, 0.0]], "atoms": ["C 0.00 0.00 0.00 → -1.85 1.28 0.64", "Zn -4.21 2.63 -0.57 → -3.59 2.30 -0.38", "Zn -4.22 -0.58 2.64 → -4.76 -1.06 2.77", "Zn -1.84 -0.48 -0.46 → -1.13 -0.17 -0.53", "Zn -0.25 1.43 1.44 → -0.75 2.43 1.90", "Te -2.94 1.17 1.19 → -3.19 0.84 2.09", "Te 0.83 0.88 -1.86 → 0.61 1.02 -2.12", "Te 0.82 -1.86 0.89 → 0.47 -1.95 0.92", "Te -5.59 -2.12 1.00 → -5.78 -2.34 0.86", "Te -2.65 -2.17 -2.16 → -2.47 -2.00 -2.01", "Te 0.57 3.95 0.96 → 0.76 4.20 0.85", "Te -5.60 1.02 4.18 → -5.79 0.92 4.24", "Te -5.60 4.17 1.03 → -5.43 3.91 0.99", "Te -5.59 0.99 -2.11 → -5.41 0.98 -1.96", "Te -2.49 -2.05 4.01 → -2.58 -2.07 4.04", "Te -2.49 4.00 -2.05 → -2.41 4.00 -2.03", "Te 0.57 0.94 3.96 → 0.54 1.05 3.91", "Te -2.35 3.93 3.94 → -2.36 3.97 3.93"]}, "run_times": ["r²SCAN single point, in the DFT code, 2 runs (65 atoms): 43 to 48 s each on 16 vCPUs (AMD EPYC).", "HSE06 single point, in the DFT code, 2 runs (65 atoms): 283 to 475 s each on 16 vCPUs (AMD EPYC).", "RPA+ single point on r²SCAN's orbitals, in the DFT code, 2 runs (65 atoms): 2,835 to 3,234 s each on 32 vCPUs (AMD EPYC, Intel Xeon).", "RPA+ single point on HSE06's orbitals, in the DFT code, 2 runs (65 atoms): 3,365 to 3,427 s each on 32 vCPUs (AMD EPYC)."]}